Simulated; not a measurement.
{"series": "Ions by the loss of Cl from SnFₙCl2, in the gas", "what_changes": "the number of F ligands, n", "about": "These values are gathered from the members' own records, and the series may have further members that aren't given here. A pair of members is compared in the methods that have both. The methods disagree on it if two put it in opposite orders, each by more than any stated margin, and it's otherwise too close to tell if one is within that margin. Signs are counted likewise. A percentage is null where the mean size is within the margin. Agreement between methods doesn't show that they're right.", "quantities": [{"quantity": "the threshold at 0 K of dissociative attachment, with the electron on what is lost, in eV", "methods_and_checks": ["A threshold is the least energy that an electron has to bring for the parts at rest, with no barrier or resonance calculated, and a negative one means that the step gives out energy. Single points in PySCF, in a triple-zeta basis with diffuse functions (quadruple zeta for CCSD(T)), on ωB97X-D3(BJ) structures, with a shared spin–orbit shift and, unless the value is vertical, zero-point energy. A member may never have been made. Each ion has the lowest form that any start reached. Other isomers weren't searched for, and may lie lower. Thresholds of attachment aren't checked against measurements."], "members": [{"member": "e⁻ + SnCl2 → SnCl + Cl⁻", "ωB97M-V": 0.33, "PBE0-D3(BJ)": 0.4, "r²SCAN-D4": 0.4, "B2GP-PLYP-D3(BJ)": 0.4, "CCSD(T)": 0.37}, {"member": "e⁻ + SnFCl2 → SnFCl + Cl⁻", "ωB97M-V": -1.87, "PBE0-D3(BJ)": -1.72, "r²SCAN-D4": -1.66, "B2GP-PLYP-D3(BJ)": -1.89, "CCSD(T)": -1.88}, {"member": "e⁻ + SnF2Cl2 → SnF2Cl + Cl⁻", "ωB97M-V": -0.02, "PBE0-D3(BJ)": -0.02, "r²SCAN-D4": -0.08, "B2GP-PLYP-D3(BJ)": 0.0, "CCSD(T)": 0.1}], "agreement": {"margin": 0.05, "all methods": {"on_each_member's_sign": {"agree": 2, "disagree": 1}, "on_each_pair's_order": {"agree": 3, "disagree": 0}}, "PBE0-D3(BJ) against ωB97M-V": {"on_each_member's_sign": {"agree": 2, "disagree": 0, "too_close_to_tell": 1}, "on_each_pair's_order": {"agree": 3, "disagree": 0}, "mean_difference": 0.0733, "mean_absolute_difference_as_percent_of_the_mean_size": 9.9, "mean_absolute_difference_in_changes_between_members_as_percent_of_their_mean_size": 6.8}, "r²SCAN-D4 against ωB97M-V": {"on_each_member's_sign": {"agree": 2, "disagree": 0, "too_close_to_tell": 1}, "on_each_pair's_order": {"agree": 3, "disagree": 0}, "mean_difference": 0.0733, "mean_absolute_difference_as_percent_of_the_mean_size": 15.3, "mean_absolute_difference_in_changes_between_members_as_percent_of_their_mean_size": 12.3}, "B2GP-PLYP-D3(BJ) against ωB97M-V": {"on_each_member's_sign": {"agree": 2, "disagree": 0, "too_close_to_tell": 1}, "on_each_pair's_order": {"agree": 3, "disagree": 0}, "mean_difference": 0.0233, "mean_absolute_difference_as_percent_of_the_mean_size": 5.0, "mean_absolute_difference_in_changes_between_members_as_percent_of_their_mean_size": 4.1}, "CCSD(T) against ωB97M-V": {"on_each_member's_sign": {"agree": 2, "disagree": 0, "too_close_to_tell": 1}, "on_each_pair's_order": {"agree": 3, "disagree": 0}, "mean_difference": 0.05, "mean_absolute_difference_as_percent_of_the_mean_size": 7.7, "mean_absolute_difference_in_changes_between_members_as_percent_of_their_mean_size": 5.9}}}, {"quantity": "the threshold at 0 K of dissociative ionisation, in eV", "methods_and_checks": ["A threshold is the least energy that an electron has to bring for the parts at rest, with no barrier or resonance calculated, and a negative one means that the step gives out energy. Single points in PySCF, in a triple-zeta basis with diffuse functions (quadruple zeta for CCSD(T)), on ωB97X-D3(BJ) structures, with a shared spin–orbit shift and, unless the value is vertical, zero-point energy. A member may never have been made. Each ion has the lowest form that any start reached. Other isomers weren't searched for, and may lie lower. The check that follows covers only the members that are marked as within it. On 16 measured thresholds of dissociative ionisation (of halomethanes, three hydrides and three carbonyls), ωB97M-V is off by a mean of 0.25 eV (2.1%), which passes the limit of 3% that was set beforehand, as do its trends."], "members": [{"member": "e⁻ + SnCl2 → SnCl⁺ + Cl + 2 e⁻", "ωB97M-V": 11.07, "PBE0-D3(BJ)": 11.11, "r²SCAN-D4": 11.21, "B2GP-PLYP-D3(BJ)": 11.03, "CCSD(T)": 11.06}, {"member": "e⁻ + SnFCl2 → SnFCl⁺ + Cl + 2 e⁻", "ωB97M-V": 12.14, "PBE0-D3(BJ)": 12.12, "r²SCAN-D4": 12.19, "B2GP-PLYP-D3(BJ)": 12.08, "CCSD(T)": 12.14}, {"member": "e⁻ + SnF2Cl2 → SnF2Cl⁺ + Cl + 2 e⁻", "ωB97M-V": 13.09, "PBE0-D3(BJ)": 13.05, "r²SCAN-D4": 13.1, "B2GP-PLYP-D3(BJ)": 13.05, "CCSD(T)": 13.11}], "agreement": {"margin": 0.05, "all methods": {"on_each_member's_sign": {"agree": 3, "disagree": 0}, "on_each_pair's_order": {"agree": 3, "disagree": 0}}, "PBE0-D3(BJ) against ωB97M-V": {"on_each_member's_sign": {"agree": 3, "disagree": 0}, "on_each_pair's_order": {"agree": 3, "disagree": 0}, "mean_difference": -0.00667, "mean_absolute_difference_as_percent_of_the_mean_size": 0.3, "mean_absolute_difference_in_changes_between_members_as_percent_of_their_mean_size": 4.0}, "r²SCAN-D4 against ωB97M-V": {"on_each_member's_sign": {"agree": 3, "disagree": 0}, "on_each_pair's_order": {"agree": 3, "disagree": 0}, "mean_difference": 0.0667, "mean_absolute_difference_as_percent_of_the_mean_size": 0.6, "mean_absolute_difference_in_changes_between_members_as_percent_of_their_mean_size": 6.4}, "B2GP-PLYP-D3(BJ) against ωB97M-V": {"on_each_member's_sign": {"agree": 3, "disagree": 0}, "on_each_pair's_order": {"agree": 3, "disagree": 0}, "mean_difference": -0.0467, "mean_absolute_difference_as_percent_of_the_mean_size": 0.4, "mean_absolute_difference_in_changes_between_members_as_percent_of_their_mean_size": 1.0}, "CCSD(T) against ωB97M-V": {"on_each_member's_sign": {"agree": 3, "disagree": 0}, "on_each_pair's_order": {"agree": 3, "disagree": 0}, "mean_difference": 0.00333, "mean_absolute_difference_as_percent_of_the_mean_size": 0.1, "mean_absolute_difference_in_changes_between_members_as_percent_of_their_mean_size": 1.5}}}, {"quantity": "the threshold at 0 K of dissociative attachment, with the electron on what remains, in eV", "methods_and_checks": ["A threshold is the least energy that an electron has to bring for the parts at rest, with no barrier or resonance calculated, and a negative one means that the step gives out energy. Single points in PySCF, in a triple-zeta basis with diffuse functions (quadruple zeta for CCSD(T)), on ωB97X-D3(BJ) structures, with a shared spin–orbit shift and, unless the value is vertical, zero-point energy. A member may never have been made. Each ion has the lowest form that any start reached. Other isomers weren't searched for, and may lie lower. Thresholds of attachment aren't checked against measurements."], "members": [{"member": "e⁻ + SnCl2 → SnCl⁻ + Cl", "ωB97M-V": 2.61, "PBE0-D3(BJ)": 2.54, "r²SCAN-D4": 2.52, "B2GP-PLYP-D3(BJ)": 2.6, "CCSD(T)": 2.53}, {"member": "e⁻ + SnFCl2 → SnFCl⁻ + Cl", "ωB97M-V": 0.37, "PBE0-D3(BJ)": 0.41, "r²SCAN-D4": 0.49, "B2GP-PLYP-D3(BJ)": 0.3, "CCSD(T)": 0.31}, {"member": "e⁻ + SnF2Cl2 → SnF2Cl⁻ + Cl", "ωB97M-V": -0.56, "PBE0-D3(BJ)": -0.52, "r²SCAN-D4": -0.49, "B2GP-PLYP-D3(BJ)": -0.66, "CCSD(T)": -0.54}], "agreement": {"margin": 0.05, "all methods": {"on_each_member's_sign": {"agree": 3, "disagree": 0}, "on_each_pair's_order": {"agree": 3, "disagree": 0}}, "PBE0-D3(BJ) against ωB97M-V": {"on_each_member's_sign": {"agree": 3, "disagree": 0}, "on_each_pair's_order": {"agree": 3, "disagree": 0}, "mean_difference": 0.00333, "mean_absolute_difference_as_percent_of_the_mean_size": 4.2, "mean_absolute_difference_in_changes_between_members_as_percent_of_their_mean_size": 3.5}, "r²SCAN-D4 against ωB97M-V": {"on_each_member's_sign": {"agree": 3, "disagree": 0}, "on_each_pair's_order": {"agree": 3, "disagree": 0}, "mean_difference": 0.0333, "mean_absolute_difference_as_percent_of_the_mean_size": 7.9, "mean_absolute_difference_in_changes_between_members_as_percent_of_their_mean_size": 6.6}, "B2GP-PLYP-D3(BJ) against ωB97M-V": {"on_each_member's_sign": {"agree": 3, "disagree": 0}, "on_each_pair's_order": {"agree": 3, "disagree": 0}, "mean_difference": -0.06, "mean_absolute_difference_as_percent_of_the_mean_size": 5.1, "mean_absolute_difference_in_changes_between_members_as_percent_of_their_mean_size": 2.8}, "CCSD(T) against ωB97M-V": {"on_each_member's_sign": {"agree": 3, "disagree": 0}, "on_each_pair's_order": {"agree": 3, "disagree": 0}, "mean_difference": -0.04, "mean_absolute_difference_as_percent_of_the_mean_size": 4.5, "mean_absolute_difference_in_changes_between_members_as_percent_of_their_mean_size": 3.2}}}]}